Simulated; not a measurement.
{"material": "NiAs on InGaP₂(110)", "family": "semiconductors under one contact", "design": {"semiconductor": "InGaP2", "face": "(110)", "contact": "NiAs"}, "name": "NiAs on InGaP₂(110)", "semiconductor": "InGaP2", "semiconductor_face": "(110)", "contact": "NiAs", "contact_structure": "NiAs type", "contact_space_group": "P6_3/mmc", "spin": "none, so any magnetic order is left out", "terminating_element": null, "segregated_element": null, "method": "Periodic cells of alternating semiconductor and contact, each with two interfaces and its own orientation of the contact, which takes the strain. The learned potential PET-MAD chose each cell's endings and arrangement. Our DFT code then relaxed all but the semiconductor's middle in r²SCAN (PAW, 480 eV). A barrier joins r²SCAN's Fermi level to the bulk's HSE06 band edges through the electrostatic potential in that middle, with spin–orbit coupling in the valence edge. It and the interface energy are means of the cell's two interfaces. The interface energy is against the bulk semiconductor and the strained contact, whose strain energy is the learned potential's, at the chemical potentials given, which are in the middle of any range that is left free, and against the pure element for any added atoms. That with no reservoir has each cell at the potentials that favour it least, of those that the two crystals allow with the difference between the two mixed elements held as given. A relaxation has settled once its forces are under 0.12 eV/Å and the next step promises under 0.03 eV, or once they are under 0.35 eV/Å and two steps have gained under 0.03 eV.", "check_against_measurements": {"summary": "The calculated electron barriers were compared with 84 published values, for cleanly laid metals and a few silicides on 16 semiconductors, and their difference between two semiconductors under one contact was 0.42 eV off (root mean square), or 0.38 eV without two partly finished cases. Diamond, SiC, GaN and ZnO were then set aside, as their barriers had been 0.6 to 1.2 eV off in separate checks of changing the contact, and on the other eleven it was 0.30 eV off, against 0.58 eV for predicting none, with barriers that were 0.16 eV too low on average, and nearly 0.4 eV on ZnS, ZnTe and CdTe. The difference between two contacts on one III–V crystal was worse than predicting none, and so was that between two nitrides or other such compounds on Si or Ge. On Ge, counting a later comparison, six of the seven contacts that were calculated under 0.35 eV measure 0.49 to 0.60. The ordered alloys, InAs, GaSb, AlSb, AlP, BP, BAs, BeTe, CdSe, the polar faces of CdS, compound contacts on any of these but Si and Ge, hole barriers, interface energies and the effect of changing the face are unchecked.", "properties": {"electron barrier": {"bar": "missed, with an error in a change of 0.42 eV, against a bar of 0.40 and 1.50 for predicting no change, once two partly finished cases are counted", "least_change_taken_as_resolved": "0.45 eV"}}, "failed": {"a barrier's change between two contacts on one III–V crystal": "an error in a change of 0.22 eV, against a bar of 0.40 and 0.17 for predicting no change", "a barrier's change between two nitrides or other such compounds on Si or Ge": "an error in a change of 0.36 eV, against a bar of 0.40 and 0.26 for predicting no change"}}, "notes": ["with one cell, the barrier is that of the arrangement found, and another search could give a different one", "arsenic's chemical potential is against its layers as r²SCAN relaxed them, which lie much further apart than in grey arsenic", "every interface is clean and at 0 K; the search lets the outer 3 to 4 Å of each crystal mix, which for a reactive metal can take up most or all of the contact, as that may be only 11 Å thick", "the search is short and can miss the lowest arrangement, and the barriers have no image lowering or band bending", "the k-mesh is shifted to leave out the zone's centre, so states at a band's very edge aren't sampled; a negative barrier means that the Fermi level lies in the band, and its size is rough", "VASP supplied the band edges' small steps from the k-mesh to the true extrema, and the spin–orbit shift", "the two mixed elements' chemical potentials differ as the energies of formation of InP and GaP do, or as nearly as the contact allows", "InGaP₂ is an ordered crystal, which stands for the alloy with equal parts"], "electron_barrier_eV": 0.81, "hole_barrier_eV": 0.93, "hse06_band_gap_eV": 1.73, "interface_energy_J_per_m2": 0.75, "interface_energy_with_no_reservoir_J_per_m2": 0.95, "values_are": "means over the cells", "cells_without_a_result": 0, "barrier_standard_error_eV": 0.14, "barrier_standard_error_is": "from the 0.14 eV by which such a contact's cells usually scatter", "chemical_potentials_against_the_elements_eV": {"In": -0.35, "Ga": -0.64, "P": -0.35, "Ni": -0.29, "As": -0.29}, "cells": [{"contact_face": "(10-10)", "contact_strains_percent": [-1.8, -3.3], "area_angstrom2": 68.6, "formula": "As34Ga18In21Ni40P39", "electron_barrier_eV": 0.81, "hole_barrier_eV": 0.93, "interface_energy_J_per_m2": 0.75, "k_mesh": [4, 4, 1], "largest_force_eV_per_angstrom": 0.103, "relaxation_settled": true, "thickest_mixed_layer_angstrom": 1.1, "contact_atoms": 74, "contact_atoms_over_3.6_angstrom_from_the_semiconductors": 44, "structure_from_the_learned_potential": {"lattice_angstrom": [[4.002, 5.714, 0.0], [-8.004, 5.714, 0.0], [-2.019, 4.278, 40.456]], "species": ["Ni", "Ni", "Ni", "Ni", "Ni", "Ni", "Ni", "Ni", "As", "As", "As", "As", "As", "As", "As", "As", "Ni", "Ni", "Ni", "Ni", "Ni", "Ni", "Ni", "Ni", "P", "P", "In", "In", "P", "As", "In", "Ga", "P", "P", "Ga", "P", "Ga", "In", "P", "In", "In", "P", "P", "Ga", "P", "Ga", "P", "Ga", "P", "P", "In", "P", "In", "P", "In", "Ga", "P", "Ga", "P", "Ga", "P", "P", "In", "P", "In", "P", "In", "Ga", "P", "Ga", "P", "Ga", "P", "P", "In", "P", "In", "P", "In", "Ga", "P", "Ga", "P", "Ga", "P", "P", "P", "In", "In", "P", "In", "Ga", "P", "Ga", "P", "P", "Ga", "In", "As", "P", "In", "In", "P", "P", "Ni", "Ni", "Ni", "Ni", "Ni", "Ni", "Ni", "Ni", "As", "As", "As", "As", "As", "As", "As", "As", "Ni", "Ni", "Ni", "Ni", "Ni", "Ni", "Ni", "Ni", "As", "As", "As", "As", "As", "As", "As", "As", "Ni", "Ni", "Ni", "Ni", "Ni", "Ni", "Ni", "Ni", "As", "As", "As", "As", "As", "As", "As", "As"], "cartesian_positions_angstrom": [[-2.329, 2.814, -17.114], [-4.39, 8.517, -17.104], [-6.348, 5.708, -17.126], [1.645, 4.245, -17.069], [-2.379, 7.16, -17.042], [-0.365, 1.375, -16.999], [-4.358, 4.224, -16.952], [-0.377, 5.715, -16.886], [-4.398, 6.39, -15.961], [-0.337, 3.541, -15.93], [-2.458, 9.36, -15.965], [1.71, 6.3, -15.898], [-5.353, 9.209, -14.97], [-3.107, 3.364, -14.968], [-1.624, 6.602, -14.868], [0.392, 0.844, -14.802], [0.48, 6.888, -14.034], [-5.45, 7.096, -13.969], [-1.19, 8.839, -14.028], [-1.29, 4.509, -13.936], [-3.547, 5.479, -13.916], [-3.367, 10.026, -13.867], [0.591, 3.019, -13.782], [2.461, 5.492, -13.573], [-5.54, 5.139, -13.013], [0.445, 5.058, -12.658], [-1.579, 2.209, -12.49], [-3.047, 7.74, -12.509], [-4.402, 10.231, -11.886], [-3.876, 4.158, -11.824], [-6.085, 8.307, -11.728], [0.088, 5.806, -10.268], [-2.033, 7.029, -10.207], [2.075, 7.146, -10.051], [-4.049, 11.402, -9.874], [-6.001, 6.863, -9.755], [-3.936, 5.652, -9.808], [-2.009, 8.504, -8.09], [0.003, 4.518, -8.136], [-1.943, 2.897, -7.999], [-6.063, 8.621, -7.942], [-4.01, 10.061, -7.95], [-4.002, 4.328, -7.899], [-4.002, 5.714, -6.003], [-2.001, 7.021, -6.003], [4.002, 5.714, -6.003], [-6.003, 7.021, -6.003], [0.0, 5.714, -6.003], [2.001, 7.021, -6.003], [-4.002, 4.406, -4.002], [-2.001, 8.57, -4.002], [-4.002, 10.119, -4.002], [2.001, 2.857, -4.002], [0.0, 4.406, -4.002], [-2.001, 2.857, -4.002], [-4.002, 5.714, -2.001], [-2.001, 7.021, -2.001], [4.002, 5.714, -2.001], [-6.003, 7.021, -2.001], [0.0, 5.714, -2.001], [2.001, 7.021, -2.001], [-4.002, 4.406, 0.0], [-2.001, 8.57, 0.0], [-4.002, 10.119, 0.0], [2.001, 2.857, 0.0], [0.0, 4.406, 0.0], [-2.001, 2.857, 0.0], [-4.002, 5.714, 2.001], [-2.001, 7.021, 2.001], [4.002, 5.714, 2.001], [-6.003, 7.021, 2.001], [0.0, 5.714, 2.001], [2.001, 7.021, 2.001], [-4.002, 4.406, 4.002], [-2.001, 8.57, 4.002], [-4.002, 10.119, 4.002], [2.001, 2.857, 4.002], [0.0, 4.406, 4.002], [-2.001, 2.857, 4.002], [-4.002, 5.714, 6.003], [-2.001, 7.021, 6.003], [4.002, 5.714, 6.003], [-6.003, 7.021, 6.003], [0.0, 5.714, 6.003], [2.001, 7.021, 6.003], [-0.008, 4.325, 7.896], [-4.016, 4.346, 7.949], [-2.066, 8.617, 7.944], [-5.954, 8.608, 8.001], [-4.007, 10.226, 8.135], [-2.017, 2.789, 8.089], [0.057, 5.648, 9.805], [-2.01, 6.857, 9.758], [-4.059, 5.684, 9.876], [-5.943, 7.136, 10.049], [1.958, 7.024, 10.207], [-3.927, 11.51, 10.268], [-2.102, 8.305, 11.726], [0.117, 4.153, 11.822], [-4.419, 4.512, 11.885], [0.94, 7.736, 12.508], [-5.597, 7.921, 12.486], [-3.571, 10.764, 12.656], [-1.549, 5.135, 13.012], [-5.558, 5.488, 13.572], [-3.429, 8.724, 13.779], [-3.379, 4.308, 13.86], [0.44, 5.474, 13.918], [2.699, 4.507, 13.937], [-1.206, 3.122, 14.03], [-1.465, 7.091, 13.968], [0.465, 1.169, 14.03], [-3.629, 6.554, 14.801], [2.36, 6.6, 14.867], [0.881, 3.358, 14.964], [-1.368, 9.205, 14.963], [-6.312, 6.298, 15.897], [-2.479, 3.645, 15.96], [-4.355, 9.249, 15.926], [-0.412, 6.387, 15.96], [3.606, 5.706, 16.89], [-0.373, 4.215, 16.934], [-4.385, 7.083, 17.007], [1.608, 7.161, 17.042], [-2.366, 5.703, 17.118], [-2.376, 9.954, 17.065], [-0.407, 8.512, 17.089], [1.66, 2.809, 17.114], [-4.376, 4.96, 18.155], [-0.36, 2.085, 18.103], [-2.428, 7.836, 18.159], [1.619, 4.986, 18.09], [-3.393, 10.686, 19.098], [0.625, 7.817, 19.141], [-5.34, 7.788, 19.144], [-1.322, 4.916, 19.113], [-1.378, 7.088, 20.193], [2.638, 4.246, 20.183], [-3.365, 4.236, 20.214], [0.634, 1.373, 20.212], [-3.375, 8.529, 20.3], [0.633, 5.665, 20.224], [-5.378, 5.662, 20.262], [-1.355, 2.806, 20.216], [-1.401, 9.264, 21.36], [2.636, 6.376, 21.306], [-3.337, 6.347, 21.327], [0.678, 3.497, 21.316], [-4.388, 9.277, 22.357], [-0.423, 6.398, 22.296], [-6.376, 6.375, 22.348], [-2.364, 3.529, 22.298]]}, "structure_relaxed_in_r2scan": {"lattice_angstrom": [[4.002, 5.714, 0.0], [-8.004, 5.714, 0.0], [-2.021, 4.271, 40.489]], "species": ["Ni", "Ni", "Ni", "Ni", "Ni", "Ni", "Ni", "Ni", "As", "As", "As", "As", "As", "As", "As", "As", "Ni", "Ni", "Ni", "Ni", "Ni", "Ni", "Ni", "Ni", "P", "P", "In", "In", "P", "As", "In", "Ga", "P", "P", "Ga", "P", "Ga", "In", "P", "In", "In", "P", "P", "Ga", "P", "Ga", "P", "Ga", "P", "P", "In", "P", "In", "P", "In", "Ga", "P", "Ga", "P", "Ga", "P", "P", "In", "P", "In", "P", "In", "Ga", "P", "Ga", "P", "Ga", "P", "P", "In", "P", "In", "P", "In", "Ga", "P", "Ga", "P", "Ga", "P", "P", "P", "In", "In", "P", "In", "Ga", "P", "Ga", "P", "P", "Ga", "In", "As", "P", "In", "In", "P", "P", "Ni", "Ni", "Ni", "Ni", "Ni", "Ni", "Ni", "Ni", "As", "As", "As", "As", "As", "As", "As", "As", "Ni", "Ni", "Ni", "Ni", "Ni", "Ni", "Ni", "Ni", "As", "As", "As", "As", "As", "As", "As", "As", "Ni", "Ni", "Ni", "Ni", "Ni", "Ni", "Ni", "Ni", "As", "As", "As", "As", "As", "As", "As", "As"], "cartesian_positions_angstrom": [[-2.326, 2.815, -17.134], [-4.394, 8.524, -17.072], [-6.358, 5.716, -17.12], [1.65, 4.258, -17.132], [-2.378, 7.184, -17.064], [-0.36, 1.38, -17.021], [-4.351, 4.231, -16.983], [-0.384, 5.731, -16.894], [-4.388, 6.383, -15.961], [-0.318, 3.56, -15.947], [-2.416, 9.356, -15.929], [1.703, 6.305, -15.904], [-5.397, 9.256, -14.996], [-3.101, 3.368, -14.977], [-1.653, 6.641, -14.863], [0.434, 0.833, -14.835], [0.453, 6.867, -14.038], [-5.44, 7.117, -13.998], [-1.149, 8.909, -13.938], [-1.259, 4.546, -13.984], [-3.566, 5.464, -13.9], [-3.386, 10.034, -13.854], [0.586, 3.028, -13.772], [2.454, 5.518, -13.574], [-5.584, 5.206, -12.932], [0.452, 5.047, -12.65], [-1.58, 2.229, -12.492], [-3.038, 7.741, -12.539], [-4.459, 10.242, -11.89], [-3.815, 4.139, -11.885], [-6.109, 8.275, -11.724], [0.092, 5.794, -10.266], [-2.046, 7.008, -10.213], [2.073, 7.132, -10.042], [-4.059, 11.389, -9.864], [-5.992, 6.831, -9.749], [-3.928, 5.607, -9.833], [-2.014, 8.489, -8.1], [0.007, 4.511, -8.125], [-1.939, 2.889, -7.998], [-6.061, 8.608, -7.952], [-4.007, 10.051, -7.939], [-4.004, 4.316, -7.899], [-4.002, 5.714, -6.003], [-2.001, 7.021, -6.003], [4.002, 5.714, -6.003], [-6.003, 7.021, -6.003], [0.0, 5.714, -6.003], [2.001, 7.021, -6.003], [-4.002, 4.406, -4.002], [-2.001, 8.57, -4.002], [-4.002, 10.119, -4.002], [2.001, 2.857, -4.002], [0.0, 4.406, -4.002], [-2.001, 2.857, -4.002], [-4.002, 5.714, -2.001], [-2.001, 7.021, -2.001], [4.002, 5.714, -2.001], [-6.003, 7.021, -2.001], [0.0, 5.714, -2.001], [2.001, 7.021, -2.001], [-4.002, 4.406, 0.0], [-2.001, 8.57, 0.0], [-4.002, 10.119, 0.0], [2.001, 2.857, 0.0], [0.0, 4.406, 0.0], [-2.001, 2.857, 0.0], [-4.002, 5.714, 2.001], [-2.001, 7.021, 2.001], [4.002, 5.714, 2.001], [-6.003, 7.021, 2.001], [0.0, 5.714, 2.001], [2.001, 7.021, 2.001], [-4.002, 4.406, 4.002], [-2.001, 8.57, 4.002], [-4.002, 10.119, 4.002], [2.001, 2.857, 4.002], [0.0, 4.406, 4.002], [-2.001, 2.857, 4.002], [-4.002, 5.714, 6.003], [-2.001, 7.021, 6.003], [4.002, 5.714, 6.003], [-6.003, 7.021, 6.003], [0.0, 5.714, 6.003], [2.001, 7.021, 6.003], [-0.009, 4.315, 7.894], [-4.015, 4.335, 7.935], [-2.067, 8.608, 7.949], [-5.948, 8.603, 7.996], [-4.002, 10.225, 8.124], [-2.021, 2.776, 8.1], [0.062, 5.61, 9.824], [-2.004, 6.828, 9.74], [-4.073, 5.675, 9.857], [-5.945, 7.134, 10.038], [1.944, 7.007, 10.214], [-3.922, 11.507, 10.264], [-2.127, 8.272, 11.713], [0.148, 4.13, 11.862], [-4.476, 4.52, 11.873], [0.938, 7.735, 12.534], [-5.59, 7.933, 12.49], [-3.562, 10.752, 12.645], [-1.586, 5.186, 12.94], [-5.561, 5.506, 13.563], [-3.428, 8.731, 13.768], [-3.401, 4.311, 13.833], [0.425, 5.454, 13.89], [2.733, 4.538, 13.984], [-1.174, 3.184, 13.948], [-1.453, 7.108, 13.979], [0.44, 1.146, 14.029], [-3.58, 6.537, 14.841], [2.335, 6.63, 14.861], [0.891, 3.355, 14.957], [-1.405, 9.244, 14.981], [-6.318, 6.297, 15.896], [-2.447, 3.64, 15.919], [-4.333, 9.261, 15.939], [-0.401, 6.378, 15.949], [3.598, 5.72, 16.892], [-0.363, 4.215, 16.943], [-4.388, 7.091, 17.03], [1.606, 7.18, 17.059], [-2.377, 5.716, 17.103], [-2.372, 9.961, 17.114], [-0.414, 8.519, 17.055], [1.66, 2.809, 17.124], [-4.363, 4.953, 18.167], [-0.362, 2.104, 18.108], [-2.415, 7.831, 18.177], [1.618, 4.993, 18.094], [-3.41, 10.706, 19.109], [0.606, 7.835, 19.142], [-5.335, 7.792, 19.153], [-1.323, 4.924, 19.107], [-1.387, 7.103, 20.226], [2.629, 4.255, 20.185], [-3.361, 4.252, 20.235], [0.637, 1.386, 20.206], [-3.384, 8.548, 20.306], [0.626, 5.67, 20.234], [-5.377, 5.672, 20.274], [-1.354, 2.815, 20.225], [-1.414, 9.283, 21.372], [2.62, 6.396, 21.326], [-3.334, 6.355, 21.348], [0.676, 3.504, 21.334], [-4.39, 9.284, 22.373], [-0.408, 6.384, 22.309], [-6.378, 6.381, 22.363], [-2.348, 3.519, 22.31]]}}], "notes_on_the_results": {"notes": ["the search could add or remove atoms at the chemical potentials given, as if from a reservoir, and the interface energy includes what that gained; had the two crystals been their only source, with pure elements left over or the alloy's proportions shifted, the same cells would give 0.95 J/m², or less if those elements reacted in turn"]}, "run_times": ["structure search with the learned potential PET-MAD (152 atoms): 701 s on 16 vCPUs (AMD EPYC).", "r²SCAN relaxation in our DFT code (152 atoms): 293 s on 16 vCPUs (Intel Xeon).", "r²SCAN single point in our DFT code (152 atoms): 3,943 s on 16 vCPUs (Intel Xeon)."]}